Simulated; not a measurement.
{"formula": "Ca2ZnAsP", "space_group": "Cmc2_1", "property": "electric field gradients and quadrupole couplings", "method": {"name": "r²SCAN", "program": "dft", "known_error": "In our tests on 74 crystals, 83 quadrupole couplings of various elements lay typically 10% from the measured ones, and within 25% four times in five, though small ones can be far off."}, "notes": ["The gradients are for atoms at rest. Vzz is the tensor's principal value of largest size. A coupling is the size of eQVzz/h, for the isotope's tabulated quadrupole moment Q (Stone, IAEA, INDC(NDS)-0833, 2021). A site's number counts its element's sites in the structure's order.", "The remaining notes are on the crystal's structure and ground state.", "The gap in r²SCAN is typically 20 to 30% too narrow, by our tests."], "caution": "Some of these results are doubtful; see the notes after them.", "values": {"sites": {"Ca1": {"Vzz_1e21_V_per_m2": 1.33, "asymmetry": 0.6, "isotope": "43Ca", "quadrupole_coupling_size_MHz": 1.32, "highest_NQR_line_MHz": 0.271}, "Ca2": {"Vzz_1e21_V_per_m2": 1.91, "asymmetry": 0.28, "isotope": "43Ca", "quadrupole_coupling_size_MHz": 1.88, "highest_NQR_line_MHz": 0.401}, "Zn": {"Vzz_1e21_V_per_m2": -3.52, "asymmetry": 0.72, "isotope": "67Zn", "quadrupole_coupling_size_MHz": 10.4, "highest_NQR_line_MHz": 2.88}, "As": {"Vzz_1e21_V_per_m2": -12.1, "asymmetry": 0.99, "isotope": "75As", "quadrupole_coupling_size_MHz": 91.0, "highest_NQR_line_MHz": 52.3}, "P": {"Vzz_1e21_V_per_m2": -4.55, "asymmetry": 0.68}}}, "structure": {"cell": {"a": 4.108, "b": 15.558, "c": 7.16}, "sites": [["Ca", "4a", 0, 0.0335, 0], ["Ca", "4a", 0, 0.2079, 0.3452], ["Zn", "4a", 0, 0.4044, 0.1561], ["As", "4a", 0, 0.4347, 0.7932], ["P", "4a", 0, 0.169, 0.7381]], "relaxed_in": "r²SCAN", "starting_structure": "a calculated one from the Open Quantum Materials Database"}, "ground_state": {"method": "r²SCAN", "program": "dft", "energy_above_hull_meV_per_atom": 0, "magnetic_order": "none"}, "notes_on_the_results": {"notes": ["By Löwdin's projections, As's p orbital along the axis of Vzz holds 1.51 electrons, and the two across it 1.43 each on average. These counts move charge from anions to cations, so they compare only between sites with like neighbours, and to about 0.03 electron. In our tests an imbalance of under 0.2 electron followed the gradient poorly.", "Where the asymmetry is near 1, Vzz's sign and axis say little."]}, "run_times": {"this_property": ["r²SCAN single point with electric field gradients (10 atoms, 162 k-points): 20 s on 4 vCPUs (AMD EPYC).", "r²SCAN single point (10 atoms, 162 k-points): 31 s on 4 vCPUs (AMD EPYC).", "Together these used 3.4 vCPU-minutes."]}}